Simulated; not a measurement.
{"series": "Ions by the loss of OEt from ZrClₙ(OEt), in the gas", "what_changes": "the number of Cl ligands, n", "about": "These values are gathered from the members' own records, and the series may have further members that aren't given here. A pair of members is compared in the methods that have both. The methods disagree on it if two put it in opposite orders, each by more than any stated margin, and it's otherwise too close to tell if one is within that margin. Signs are counted likewise. A percentage is null where the mean size is within the margin. Agreement between methods doesn't show that they're right.", "quantities": [{"quantity": "the threshold at 0 K of dissociative attachment, with the electron on what is lost, in eV", "methods_and_checks": ["A threshold is the least energy that an electron has to bring for the parts at rest, with no barrier or resonance calculated, and a negative one means that the step gives out energy. Single points in PySCF, in a triple-zeta basis with diffuse functions (quadruple zeta for CCSD(T)), on ωB97X-D3(BJ) structures, with a shared spin–orbit shift and, unless the value is vertical, zero-point energy. A member may never have been made. Each ion has the lowest form that any start reached. Other isomers weren't searched for, and may lie lower. Thresholds of attachment aren't checked against measurements."], "members": [{"member": "e⁻ + Zr(OEt) → Zr + OEt⁻", "note": "In the reference determinant of B2GP-PLYP-D3(BJ), Zr(OEt) is a mixture of spins (⟨S²⟩ is 0.95, against 0.75 for a pure doublet), which makes B2GP-PLYP-D3(BJ) less sure. One determinant may give only part of the spin–orbit lowering of the free Zr, so thresholds that produce it may be too high.", "ωB97M-V": 3.17, "PBE0-D3(BJ)": 3.24, "r²SCAN-D4": 3.18, "B2GP-PLYP-D3(BJ)": 3.23, "CCSD(T)": 3.3}, {"member": "e⁻ + ZrCl(OEt) → ZrCl + OEt⁻", "note": "The singlet of ZrCl(OEt) lies too close to its triplet to be sure of its spin. The doublet of ZrCl lies too close to its quartet to be sure of its spin.", "ωB97M-V": 3.61, "PBE0-D3(BJ)": 3.55, "r²SCAN-D4": 3.48, "B2GP-PLYP-D3(BJ)": 3.79, "CCSD(T)": 3.8}, {"member": "e⁻ + ZrCl2(OEt) → ZrCl2 + OEt⁻", "ωB97M-V": 3.68, "PBE0-D3(BJ)": 3.62, "r²SCAN-D4": 3.59, "B2GP-PLYP-D3(BJ)": 3.77, "CCSD(T)": 3.77}, {"member": "e⁻ + ZrCl3(OEt) → ZrCl3 + OEt⁻", "ωB97M-V": 3.39, "PBE0-D3(BJ)": 3.37, "r²SCAN-D4": 3.33, "B2GP-PLYP-D3(BJ)": 3.53, "CCSD(T)": 3.49}], "agreement": {"margin": 0.05, "all methods": {"on_each_member's_sign": {"agree": 4, "disagree": 0}, "on_each_pair's_order": {"agree": 5, "disagree": 0, "too_close_to_tell": 1}}, "PBE0-D3(BJ) against ωB97M-V": {"on_each_member's_sign": {"agree": 4, "disagree": 0}, "on_each_pair's_order": {"agree": 6, "disagree": 0}, "mean_difference": -0.0175, "mean_absolute_difference_as_percent_of_the_mean_size": 1.5, "mean_absolute_difference_in_changes_between_members_as_percent_of_their_mean_size": 24.6}, "r²SCAN-D4 against ωB97M-V": {"on_each_member's_sign": {"agree": 4, "disagree": 0}, "on_each_pair's_order": {"agree": 6, "disagree": 0}, "mean_difference": -0.0675, "mean_absolute_difference_as_percent_of_the_mean_size": 2.1, "mean_absolute_difference_in_changes_between_members_as_percent_of_their_mean_size": 25.7}, "B2GP-PLYP-D3(BJ) against ωB97M-V": {"on_each_member's_sign": {"agree": 4, "disagree": 0}, "on_each_pair's_order": {"agree": 5, "disagree": 0, "too_close_to_tell": 1}, "mean_difference": 0.117, "mean_absolute_difference_as_percent_of_the_mean_size": 3.4, "mean_absolute_difference_in_changes_between_members_as_percent_of_their_mean_size": 23.4}, "CCSD(T) against ωB97M-V": {"on_each_member's_sign": {"agree": 4, "disagree": 0}, "on_each_pair's_order": {"agree": 5, "disagree": 0, "too_close_to_tell": 1}, "mean_difference": 0.127, "mean_absolute_difference_as_percent_of_the_mean_size": 3.7, "mean_absolute_difference_in_changes_between_members_as_percent_of_their_mean_size": 18.9}}}, {"quantity": "the threshold at 0 K of dissociative ionisation, in eV", "methods_and_checks": ["A threshold is the least energy that an electron has to bring for the parts at rest, with no barrier or resonance calculated, and a negative one means that the step gives out energy. Single points in PySCF, in a triple-zeta basis with diffuse functions (quadruple zeta for CCSD(T)), on ωB97X-D3(BJ) structures, with a shared spin–orbit shift and, unless the value is vertical, zero-point energy. A member may never have been made. Each ion has the lowest form that any start reached. Other isomers weren't searched for, and may lie lower. The check that follows covers only the members that are marked as within it. On 16 measured thresholds of dissociative ionisation (of halomethanes, three hydrides and three carbonyls), ωB97M-V is off by a mean of 0.25 eV (2.1%), which passes the limit of 3% that was set beforehand, as do its trends."], "members": [{"member": "e⁻ + Zr(OEt) → Zr⁺ + OEt + 2 e⁻", "note": "In the reference determinant of B2GP-PLYP-D3(BJ), Zr(OEt) is a mixture of spins (⟨S²⟩ is 0.95, against 0.75 for a pure doublet), which makes B2GP-PLYP-D3(BJ) less sure. One determinant may give only part of the spin–orbit lowering of the free Zr⁺, so thresholds that produce it may be too high. Its own record has more doubts.", "ωB97M-V": 11.27, "PBE0-D3(BJ)": 11.02, "r²SCAN-D4": 11.04, "B2GP-PLYP-D3(BJ)": 11.35, "CCSD(T)": 11.58}, {"member": "e⁻ + ZrCl(OEt) → ZrCl⁺ + OEt + 2 e⁻", "note": "The singlet of ZrCl(OEt) lies too close to its triplet to be sure of its spin. OEt keeps 1 imaginary mode, of up to 64i cm⁻¹, which pushing the atoms that way didn't remove.", "ωB97M-V": 11.68, "PBE0-D3(BJ)": 11.63, "r²SCAN-D4": 11.64, "B2GP-PLYP-D3(BJ)": 11.86, "CCSD(T)": 11.93}, {"member": "e⁻ + ZrCl2(OEt) → ZrCl2⁺ + OEt + 2 e⁻", "note": "OEt keeps 1 imaginary mode, of up to 64i cm⁻¹, which pushing the atoms that way didn't remove.", "ωB97M-V": 12.43, "PBE0-D3(BJ)": 12.3, "r²SCAN-D4": 12.29, "B2GP-PLYP-D3(BJ)": 12.61, "CCSD(T)": 12.69}, {"member": "e⁻ + ZrCl3(OEt) → ZrCl3⁺ + OEt + 2 e⁻", "note": "OEt keeps 1 imaginary mode, of up to 64i cm⁻¹, which pushing the atoms that way didn't remove.", "ωB97M-V": 12.83, "PBE0-D3(BJ)": 12.64, "r²SCAN-D4": 12.6, "B2GP-PLYP-D3(BJ)": 12.96, "CCSD(T)": 13.03}], "agreement": {"margin": 0.05, "all methods": {"on_each_member's_sign": {"agree": 4, "disagree": 0}, "on_each_pair's_order": {"agree": 6, "disagree": 0}}, "PBE0-D3(BJ) against ωB97M-V": {"on_each_member's_sign": {"agree": 4, "disagree": 0}, "on_each_pair's_order": {"agree": 6, "disagree": 0}, "mean_difference": -0.155, "mean_absolute_difference_as_percent_of_the_mean_size": 1.3, "mean_absolute_difference_in_changes_between_members_as_percent_of_their_mean_size": 12.2}, "r²SCAN-D4 against ωB97M-V": {"on_each_member's_sign": {"agree": 4, "disagree": 0}, "on_each_pair's_order": {"agree": 6, "disagree": 0}, "mean_difference": -0.16, "mean_absolute_difference_as_percent_of_the_mean_size": 1.3, "mean_absolute_difference_in_changes_between_members_as_percent_of_their_mean_size": 12.2}, "B2GP-PLYP-D3(BJ) against ωB97M-V": {"on_each_member's_sign": {"agree": 4, "disagree": 0}, "on_each_pair's_order": {"agree": 6, "disagree": 0}, "mean_difference": 0.143, "mean_absolute_difference_as_percent_of_the_mean_size": 1.2, "mean_absolute_difference_in_changes_between_members_as_percent_of_their_mean_size": 6.4}, "CCSD(T) against ωB97M-V": {"on_each_member's_sign": {"agree": 4, "disagree": 0}, "on_each_pair's_order": {"agree": 6, "disagree": 0}, "mean_difference": 0.255, "mean_absolute_difference_as_percent_of_the_mean_size": 2.1, "mean_absolute_difference_in_changes_between_members_as_percent_of_their_mean_size": 6.3}}}, {"quantity": "the threshold at 0 K of dissociative attachment, with the electron on what remains, in eV", "methods_and_checks": ["A threshold is the least energy that an electron has to bring for the parts at rest, with no barrier or resonance calculated, and a negative one means that the step gives out energy. Single points in PySCF, in a triple-zeta basis with diffuse functions (quadruple zeta for CCSD(T)), on ωB97X-D3(BJ) structures, with a shared spin–orbit shift and, unless the value is vertical, zero-point energy. A member may never have been made. Each ion has the lowest form that any start reached. Other isomers weren't searched for, and may lie lower. Thresholds of attachment aren't checked against measurements."], "members": [{"member": "e⁻ + Zr(OEt) → Zr⁻ + OEt", "note": "In the reference determinant of B2GP-PLYP-D3(BJ), Zr(OEt) is a mixture of spins (⟨S²⟩ is 0.95, against 0.75 for a pure doublet), which makes B2GP-PLYP-D3(BJ) less sure. One determinant may give only part of the spin–orbit lowering of the free Zr⁻, so thresholds that produce it may be too high. Its own record has more doubts.", "ωB97M-V": 4.42, "PBE0-D3(BJ)": 4.09, "r²SCAN-D4": 4.01, "B2GP-PLYP-D3(BJ)": 4.64, "CCSD(T)": 4.64}, {"member": "e⁻ + ZrCl(OEt) → ZrCl⁻ + OEt", "note": "The singlet of ZrCl(OEt) lies too close to its triplet to be sure of its spin. In the reference determinant of B2GP-PLYP-D3(BJ), ZrCl⁻ is a mixture of spins (⟨S²⟩ is 2.22, against 2.00 for a pure triplet), which makes B2GP-PLYP-D3(BJ) less sure. Its own record has more doubts.", "ωB97M-V": 4.03, "PBE0-D3(BJ)": 4.06, "r²SCAN-D4": 4.08, "B2GP-PLYP-D3(BJ)": 4.32, "CCSD(T)": 4.16}, {"member": "e⁻ + ZrCl2(OEt) → ZrCl2⁻ + OEt", "note": "OEt keeps 1 imaginary mode, of up to 64i cm⁻¹, which pushing the atoms that way didn't remove.", "ωB97M-V": 3.67, "PBE0-D3(BJ)": 3.81, "r²SCAN-D4": 3.76, "B2GP-PLYP-D3(BJ)": 3.91, "CCSD(T)": 3.85}, {"member": "e⁻ + ZrCl3(OEt) → ZrCl3⁻ + OEt", "note": "The methods disagree on the spin of ZrCl3⁻: the triplet is lower in PBE0-D3(BJ), by up to 0.02 eV. The relaxed ZrCl3⁻ is taken as the singlet in every method. In the reference determinant of B2GP-PLYP-D3(BJ), ZrCl3⁻ is a mixture of spins (⟨S²⟩ is 0.62, against 0.00 for a pure singlet), which makes B2GP-PLYP-D3(BJ) less sure. Its own record has more doubts.", "ωB97M-V": 3.52, "PBE0-D3(BJ)": 3.54, "r²SCAN-D4": 3.54, "B2GP-PLYP-D3(BJ)": 3.84, "CCSD(T)": 3.69}], "agreement": {"margin": 0.05, "all methods": {"on_each_member's_sign": {"agree": 4, "disagree": 0}, "on_each_pair's_order": {"agree": 5, "disagree": 1}}, "PBE0-D3(BJ) against ωB97M-V": {"on_each_member's_sign": {"agree": 4, "disagree": 0}, "on_each_pair's_order": {"agree": 5, "disagree": 0, "too_close_to_tell": 1}, "mean_difference": -0.035, "mean_absolute_difference_as_percent_of_the_mean_size": 3.3, "mean_absolute_difference_in_changes_between_members_as_percent_of_their_mean_size": 46.4}, "r²SCAN-D4 against ωB97M-V": {"on_each_member's_sign": {"agree": 4, "disagree": 0}, "on_each_pair's_order": {"agree": 5, "disagree": 1}, "mean_difference": -0.0625, "mean_absolute_difference_as_percent_of_the_mean_size": 3.6, "mean_absolute_difference_in_changes_between_members_as_percent_of_their_mean_size": 50.0}, "B2GP-PLYP-D3(BJ) against ωB97M-V": {"on_each_member's_sign": {"agree": 4, "disagree": 0}, "on_each_pair's_order": {"agree": 6, "disagree": 0}, "mean_difference": 0.267, "mean_absolute_difference_as_percent_of_the_mean_size": 6.8, "mean_absolute_difference_in_changes_between_members_as_percent_of_their_mean_size": 11.4}, "CCSD(T) against ωB97M-V": {"on_each_member's_sign": {"agree": 4, "disagree": 0}, "on_each_pair's_order": {"agree": 6, "disagree": 0}, "mean_difference": 0.175, "mean_absolute_difference_as_percent_of_the_mean_size": 4.5, "mean_absolute_difference_in_changes_between_members_as_percent_of_their_mean_size": 9.2}}}]}